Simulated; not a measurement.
{"step": "Si(CH3)2(OC(CH3)(CHC(CH3)(O)))* → Si(CH3)(OC(CH3)(CHC(CH3)(O)))* + CH3*", "face": "Ir(111)", "about": "Part of a network of reactions for the thermal atomic layer deposition of Ir on itself. The slab was cut from the crystal at rev-vdW-DF2's lattice (a = 3.859 Å), and is 11.1 Å thick, with its lowest 67% of atoms held. In rev-vdW-DF2's tests of this slab with Cl, CO and an adatom, a finer k-mesh than the energies' moved an energy of adsorption by up to 0.02 eV (1.0%), a wider cell (where the site was the same) by 0.05 eV (2.3%), and more held layers by 0.06 eV (2.9%), where the percentages are of those energies' mean size.", "method": "Plane-wave PAW DFT in our DFT code. rev-vdW-DF2 made the structures and vibrations, from starts that learned potentials proposed, and r²SCAN+rVV10, optB88-vdW and RPBE are single points on those structures. optB88-vdW is close kin to rev-vdW-DF2, so their agreement shows little, and RPBE has no dispersion, so it binds large fragments too weakly. A star marks what is adsorbed. Each fragment is alone in its cell on a clean face, where a film that grows is crowded and rough. Energies are electronic, with no zero-point energy unless they say so. The slab is Ir150, with its lowest 100 atoms held, in a cell of 1.61 nm² by 30 Å, with a dipole correction. Its k-mesh is 2×2 shifted for structures and 3×3 shifted for energies, which are extrapolated from a Gaussian smearing of 0.2 eV. Each energy had a search for lower electronic states. rev-vdW-DF2's also tested for a magnet, and the other methods have spin only where it found one. Wavenumbers are with the slab held still, so by the reduced mass the stretch of a bond to one of its atoms is too low, by up to about half where that atom is much the lighter. Reactants and products are each at their lowest found, and apart, from runs that aren't among those timed here. Atoms count as bonded within 1.22 times the sum of their covalent radii plus 0.1 Å, and hollows of different stacking aren't told apart.", "search": "The learned potential PET-MAD began 18 scans and 40 guesses with the bonds half made, and refined the lowest, which it also tried at 24 other places. Another learned potential climbed from 32 copies of the lowest tops. DFT tried 3 of the lowest paths, and a lower one may exist. Moves between sites and conformers are taken to be faster than the step. One calculator jumped between all these structures, which is the likely cause of any warning on its trajectory's energy.", "known_errors": ["Against 15 barriers of small molecules on Ru, Rh, Ir and NiAl, derived from measurements (three are those of functionals that match molecular beams, one of them RPBE), the mean absolute error was 0.41 eV (46% of the mean size) in rev-vdW-DF2, 0.50 (55%) in r²SCAN+rVV10, 0.35 (39%) in optB88-vdW and 0.16 (18%) in RPBE. On average rev-vdW-DF2 put the 7 from the gas 0.56 eV (77%) too low, the 5 splittings on the surface 0.29 eV (31%) too low and the 3 recombinations 0.28 eV (22%) too high. In rev-vdW-DF2, 29 differences between them of over 0.2 eV (0.87 on average) were 58% off, and 86% had the right sign. So rev-vdW-DF2 missed our pass mark (0.2 eV and 25%, with differences under 50% off and 85% right in sign). RPBE met it. Trends between faces are barely tested. No measured case had a halogen, a precursor or a large ligand, or was on Mo or a silicide.", "A random 162 steps were searched again on PET-MAD alone, about three times as hard and from another seed. In rev-vdW-DF2 its top was over 0.1 eV lower (about 14% of a typical barrier) in 24, and that much higher in 11. Only 10 of the lower ones were converged saddles that lead to the products, and those were at most 0.5 eV lower.", "As a test of the program alone, VASP made r²SCAN+rVV10 single points on the same structures for 1099 steps of smaller fragments without spin. Its barriers differed from our DFT code's by a mean 0.004 eV (0.6% of their mean size), and by at most 0.03."], "outcome": "The top is a saddle that was converged on DFT's forces, with a negative curvature along its mode. DFT relaxations from its two sides gave the structures before and after it. Those could stop at 0.05 eV/Å, so either may be a shelf and no true minimum.", "top_above_the_reactants_eV": {"rev-vdW-DF2": 0.27, "r²SCAN+rVV10": 0.15, "optB88-vdW": 0.42, "RPBE": 0.49, "range": "0.34 eV, 102% of their mean size (0.27 eV without RPBE)"}, "reaction_energy_eV": {"rev-vdW-DF2": -0.39, "r²SCAN+rVV10": -0.45, "optB88-vdW": -0.3, "RPBE": -0.37, "range": "0.15 eV, 40% of their mean size (0.15 eV without RPBE)", "signs": "agree"}, "rates": {"about": "By transition-state theory, at kT/h over the highest in free energy of the top and the two sides, with no tunnelling, diffusion or count of equivalent paths. Where two fragments meet, a constant is per site, and is to be multiplied by both coverages. The adsorbate's atoms vibrate harmonically on a rigid slab, with imaginary modes and those under 50 cm⁻¹ raised to that, which understates the entropy of what is loosely bound.", "°C": [200, 300, 400], "forward": {"rev-vdW-DF2_zero_point_change_to_the_top_eV": -0.04, "rev-vdW-DF2_prefactor_over_the_top_at_300_°C_per_s": "9.9e+11", "log10_rate_constant_per_s": {"rev-vdW-DF2": [9.5, 10.0, 10.3], "r²SCAN+rVV10": [10.8, 11.0, 11.2], "optB88-vdW": [7.9, 8.6, 9.1], "RPBE": [7.2, 8.0, 8.6], "range": [3.6, 3.0, 2.6], "range_without_RPBE": [2.9, 2.4, 2.1]}}, "backward": {"rev-vdW-DF2_zero_point_change_to_the_top_eV": 0.0, "rev-vdW-DF2_prefactor_over_the_top_at_300_°C_per_s": "3.0e+11", "log10_rate_constant_per_s": {"rev-vdW-DF2": [4.5, 5.7, 6.6], "r²SCAN+rVV10": [5.1, 6.2, 7.0], "optB88-vdW": [3.9, 5.2, 6.1], "RPBE": [2.3, 3.9, 5.0], "range": [2.8, 2.3, 2.0], "range_without_RPBE": [1.2, 1.0, 0.9]}}}, "in_rev-vdW-DF2": {"apart": {"Si(CH3)2(OC(CH3)(CHC(CH3)(O)))*": "O to 1 Ir; C to 1 Ir (×2); Si to 1 Ir", "CH3*": "C to 1 Ir", "Si(CH3)(OC(CH3)(CHC(CH3)(O)))*": "Si to 3 Ir; C to 1 Ir (×2); O to 1 Ir"}, "along_the_path": {"before": {"eV_against_the_top_on_the_structures_mesh": -0.26, "parting_Si15–C20_Å": 1.88, "bonded": "O to 1 Ir; C to 1 Ir (×2); Si to 1 Ir"}, "top": {"eV_against_the_top_on_the_structures_mesh": 0.0, "parting_Si15–C20_Å": 2.05, "bonded": "O to 1 Ir (×2); C to 1 Ir (×3); Si to 3 Ir"}, "after": {"eV_against_the_top_on_the_structures_mesh": -0.3, "parting_Si15–C20_Å": 3.04, "bonded": "O to 1 Ir (×2); C to 1 Ir (×2); Si to 3 Ir; C to 2 Ir; H to 1 Ir"}}, "at_the_top": {"bonds_to_the_slab_Å": {"O6–Ir(s)": [2.12], "C7–Ir(s)": [2.17], "C9–Ir(s)": [2.13], "O14–Ir(s)": [2.3], "Si15–Ir(s)": [2.31, 2.52, 2.89], "C20–Ir(s)": [2.37]}, "own_bonds_Å": {"C1–C5": 1.5, "C5–O6": 1.28, "C5–C7": 1.45, "C7–C9": 1.53, "C9–C10": 1.52, "C9–O14": 1.49, "O14–Si15": 1.76, "Si15–C16": 1.88, "Si15–C20": 2.05}, "bader_charge_e": 0.31, "bader_charges_e": {"C1": 0.01, "C5": 0.78, "O6": -1.07, "C7": -0.1, "C9": 0.29, "C10": 0.02, "O14": -1.21, "Si15": 2.43, "C16": -0.7, "C20": -0.61}, "work_function_eV": {"clean": 5.75, "with_it": 4.59}, "d_band_centre_of_the_bonded_atoms_when_clean_eV": -2.13, "largest_move_of_a_slab_atom_Å": 0.17, "wavenumbers_cm-1": "102i 33 104 107 126 139 144 152 183 194 227 232 246 256 260 286 294 326 341 385 413 446 486 515 575 584 602 645 692 734 749 771 799 851 913 946 978 984 1019 1049 1135 1174 1184 1229 1324 1341 1345 1350 1376 1381 1390 1406 1418 1420 1433 1445 2885 2904 2911 2932 2937 2993 3005 3014 3014 3039 3047 3051 3051", "structure_Å": "C1 0.00 0.00 3.53; H2 0.83 0.71 3.42; H3 -0.41 0.12 4.55; H4 0.36 -1.03 3.41; C5 -1.09 0.29 2.54; O6 -1.80 -0.70 2.15; C7 -1.36 1.66 2.15; H8 -0.73 2.38 2.69; C9 -2.81 2.14 2.07; C10 -3.72 1.61 3.16; H11 -3.36 1.95 4.15; H12 -4.75 1.94 3.01; H13 -3.72 0.51 3.14; O14 -2.66 3.61 2.19; Si15 -4.02 4.71 1.99; C16 -5.15 4.68 3.49; H17 -5.79 5.57 3.44; H18 -5.81 3.80 3.46; H19 -4.59 4.68 4.43; C20 -3.08 6.45 2.51; H21 -3.86 6.98 3.07; H22 -2.35 7.20 2.16; H23 -2.46 5.81 3.17; Ir(s) -2.11 -0.78 0.05; Ir(s) -0.69 1.60 0.09; Ir(s) -3.45 1.65 0.10; Ir(s) -2.03 3.99 0.01; Ir(s) -4.90 3.94 -0.01; Ir(s) -3.45 6.36 0.17"}}, "notes": ["Whatever has over nine atoms other than H is in a wider cell than the rest. Each energy is taken against its own cell's clean slab."], "run_times": ["a search for a fragment's poses with the learned potential PET-MAD (173 atoms): 1,211 s on 16 vCPUs (Intel Xeon).", "a search for a step's saddles with the learned potential PET-MAD (173 atoms): 2,748 s on 16 vCPUs (AMD EPYC).", "rev-vdW-DF2 search for a saddle and its ends in our DFT code, with the learned potential PET-MAD choosing the steps, 2 runs (173 atoms): 1,640 to 2,572 s each on 16 vCPUs (AMD EPYC).", "rev-vdW-DF2 relaxation of a slab in our DFT code (150 atoms): 177 s on 16 vCPUs (AMD EPYC).", "a run of our DFT code that needed more memory, 2 runs (150 to 173 atoms): 246 to 260 s each on 16 vCPUs (AMD EPYC).", "rev-vdW-DF2 single point on a slab in our DFT code, with a search for lower electronic states, 2 runs (150 to 173 atoms): 871 to 962 s each on 32 vCPUs (AMD EPYC).", "r²SCAN+rVV10 single point on a slab in our DFT code, with a search for lower electronic states, 2 runs (150 to 173 atoms): 475 to 776 s each on 16 vCPUs (AMD EPYC).", "optB88-vdW single point on a slab in our DFT code, with a search for lower electronic states, 2 runs (150 to 173 atoms): 189 to 453 s each on 16 vCPUs (AMD EPYC, Intel Xeon).", "RPBE single point on a slab in our DFT code, with a search for lower electronic states, 2 runs (150 to 173 atoms): 123 to 632 s each on 16 vCPUs (AMD EPYC, Intel Xeon).", "rev-vdW-DF2 single point on a slab in our DFT code, with a search for lower electronic states (150 atoms): 111 s on 16 vCPUs (AMD EPYC).", "searches for saddles and their ends with a learned potential, and not DFT (173 atoms): 27 s on one shared H100.", "rev-vdW-DF2 force constants of an adsorbate by finite differences in our DFT code, 4 runs (173 atoms): 1,936 to 3,615 s each on 16 vCPUs (AMD EPYC, Intel Xeon)."]}